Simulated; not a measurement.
{"formula": "AgAu3Sn", "space_group": "Cmcm", "property": "Bader charges", "method": {"name": "r²SCAN, with Bader's analysis of the density", "program": "our DFT code", "known_error": "In our tests on over 100 crystals, our DFT code's and VASP's mean charges of an element differed by 0.01 e in the median, and by about 0.3 e at most, in perchlorates, where our DFT code's match a calculation with all the electrons."}, "notes": ["Sites are numbered by element in the order of the structure's list, and are given only where an element's atoms differ by 0.05 e or more.", "A Bader charge is not an oxidation state: in a salt it's usually smaller, and in an alloy it also counts how the atoms share the space.", "Our own script averages the atoms' charges, and gives any maximum of the density on a bond between two like atoms of a non-metal or metalloid to those atoms.", "Electrons between the atoms, as in an electride, count as an atom's unless the density has a maximum there.", "The values leave out spin–orbit coupling."], "values": {"mean_charges_e": {"Ag": 0.23, "Au": -0.35, "Sn": 0.81}, "charges_of_unlike_sites_e": {"Au1": -0.32, "Au2": -0.44, "Au3": -0.28}, "mean_basin_volumes_Å3": {"Ag": 16.4, "Au": 20.3, "Sn": 17.6}}, "structure": {"cell": {"a": 5.108, "b": 14.507, "c": 5.127}, "sites": [["Ag", "4c", 0, 0.1454, 0.25], ["Au", "4c", 0, 0.5513, 0.25], ["Au", "4c", 0, 0.7492, 0.25], ["Au", "4c", 0, 0.9487, 0.25], ["Sn", "4c", 0, 0.3527, 0.25]], "relaxed_in": "r²SCAN", "starting_structure": "a calculated one from the Alexandria database"}, "ground_state": {"method": "r²SCAN", "program": "our DFT code", "energy_above_hull_meV_per_atom": 60, "magnetic_order": "none"}, "notes_on_the_results": {"notes": ["The remaining notes are on the crystal's structure and ground state.", "The crystal's relaxation began in space group C2/c with 10 atoms in the primitive cell, and ended within 0.03 Å of the higher symmetry of space group Cmcm."]}, "run_times": {"this_property": ["Our DFT code, r²SCAN single point with Bader charges (10 atoms, 480 k-points): 17 s on 16 vCPUs (AMD EPYC)."]}}